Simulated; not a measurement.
{"reaction": "Mo(NtBu)2(NEt2)2 → Mo(NtBu)2(NEt2) + NEt2", "what": "Loss of NEt2 from bis(tert-butylimido)bis(diethylamido)molybdenum as a radical, in the gas", "ligands": {"NtBu": "tert-butylimido", "NEt2": "diethylamido"}, "about": "Each species is calculated as one uncharged molecule in vacuum, in its lowest form found, whatever its form in a real solid, liquid or vapour. Molecules are chosen to fill series, and some have never been made.", "series": ["Loss of X from Mo(NtBu)2X2 as a radical, in the gas"], "method": {"program": "The DFT code, in Gaussian basis sets, with all electrons and scalar relativity (X2C).", "structures": "Shapes, conformers and spins were searched with the learned potential OrbMol-v2. The lowest few of each spin were then relaxed in PBE0-D3(BJ), which also gave the harmonic vibrations. That used x2c-TZVPPall on C and H, and the energies' basis on other atoms.", "energies": "Single points on those structures, each with a search for lower electronic states, in x2c-TZVPPall (quadruple zeta from K on) with added diffuse functions, and with no counterpoise correction. Open shells are unrestricted, and so is a singlet where that lowers it. Each species has the spin that is lowest in ωB97M-V, which is the main method. ωB97M(2) is a double hybrid. Its second-order term can fail badly for a partly filled d shell, above all in the first row.", "thermal_terms": "An ideal gas at 1 bar, of rigid rotors with PBE0-D3(BJ)'s unscaled harmonic vibrations. The entropy of modes under about 100 cm⁻¹ is damped by Grimme's formula. Only one conformer counts, so entropies and free energies of floppy molecules are rough. All the methods share these terms, and the spin–orbit shift.", "charges_and_bond_orders": "Intrinsic charges and spin populations come from the DFT code's own form of intrinsic atomic orbitals, and bond orders are Wiberg–Mayer indices in similar orbitals.", "spin_orbit_coupling": "Its shift is that of self-consistent two-component PBE0, in a triple-zeta basis with spin–orbit core potentials on heavy atoms. A light degenerate radical has its first-order lowering instead, and a free F, Cl or Br atom has its hydride's shift plus that lowering (an atom's from the DFT code's built-in PBE atom)."}, "check_against_measurements": "This reaction counts as unchecked, as the check had too few cases like it. On 30 measured transition metals' bond enthalpies (nearly all to F, Cl or methyl, and none of them to Zr or Hf), ωB97M-V is off by a mean of 18 kJ/mol (4.8%), and passes the marks that were set beforehand.", "check_of_the_search": "Of 139 random reactions that were searched again, with 2.5 times the effort and other random starts, 0 of 263 species and 2 of 32 saddles came out over 4 kJ/mol lower. The largest fall in a barrier was 41 kJ/mol (13%). The reaction enthalpies moved by a mean of 0.1 kJ/mol (0.04%). That leaves out 1 whose repeat hadn't ended.", "products_less_reactants": {"enthalpy_at_298_K_kJ_per_mol": {"ωB97M-V": 305.8, "PBE0-D3(BJ)": 305.7, "r²SCAN-D4": 298.2, "ωB97M(2)": 322.9}, "agreement": "The 4 values agree on its sign. They span 25 kJ/mol, or 8% of ωB97M-V's.", "its_parts_kJ_per_mol": {"ωB97M-V electronic energy": 317.5, "spin–orbit shift": -0.1, "PBE0-D3(BJ) zero-point energy": -13.3, "heating to 298 K": 1.6}, "PBE0-D3(BJ)_entropy_at_298_K_J_per_mol_K": 220, "ωB97M-V_Gibbs_energy_at_1_bar_kJ_per_mol": {"298 K": 240, "500 K": 194, "700 K": 148}, "D3(BJ)_dispersion's_part_of_PBE0's_value_kJ_per_mol": 42.8}, "the_broken_bond_in_PBE0-D3(BJ)": {"ligand": "NEt2", "distances_Å": {"Mo–N": 1.97}, "bond_order": 0.86, "relaxed_force_constant_N_per_m": 309, "ligand's_intrinsic_charge_e": -0.3, "ligand's_Bader_charge_e": -0.46, "electronic_energy_to_part_the_unrelaxed_fragments_kJ_per_mol": 344, "their_relaxation_afterwards_kJ_per_mol": {"the rest": -16, "the ligand": -11}}, "ceilings_on_the_rate": {"method": "A rough ceiling, as no path was searched: the equilibrium constant, times the rate at which the two products would rejoin if every collision of hard spheres 5 Å across did so, and at most kT/h. A barrier to rejoining, a change of spin or the need to line up makes the real rate lower, perhaps by powers of ten. It's the forward rate alone, in the high-pressure limit, so a small molecule at a reactor's pressure can be far slower, and a surface far faster. The rates aren't checked against measurements, and an error of 10 kJ/mol changes one 8-fold at 300 °C. The methods share their entropies, whose error can be tenfold too, and isn't in the spread.", "200 °C": {"log10_of_the_rate_per_s": {"ωB97M-V": -12.4, "PBE0-D3(BJ)": -12.4, "r²SCAN-D4": -11.5, "ωB97M(2)": -14.3}, "spread_across_methods_in_powers_of_ten": 2.7, "in_ωB97M-V": {"set_by": "the products' parting", "ΔH_kJ_per_mol": 304, "log10_of_the_prefactor_of_exp(−ΔH/RT)_per_s": 21.2}}, "300 °C": {"log10_of_the_rate_per_s": {"ωB97M-V": -6.5, "PBE0-D3(BJ)": -6.5, "r²SCAN-D4": -5.8, "ωB97M(2)": -8.0}, "spread_across_methods_in_powers_of_ten": 2.3, "in_ωB97M-V": {"set_by": "the products' parting", "ΔH_kJ_per_mol": 303, "log10_of_the_prefactor_of_exp(−ΔH/RT)_per_s": 21.2}}, "400 °C": {"log10_of_the_rate_per_s": {"ωB97M-V": -2.3, "PBE0-D3(BJ)": -2.3, "r²SCAN-D4": -1.7, "ωB97M(2)": -3.7}, "spread_across_methods_in_powers_of_ten": 1.9, "in_ωB97M-V": {"set_by": "the products' parting", "ΔH_kJ_per_mol": 302, "log10_of_the_prefactor_of_exp(−ΔH/RT)_per_s": 21.1}}}, "species": [{"species": "Mo(NtBu)2(NEt2)2", "name": "bis(tert-butylimido)bis(diethylamido)molybdenum", "formula": "C16H38MoN4", "spin": "singlet", "starts_relaxed": {"by the learned potential": 64, "by DFT, until clearly higher": 2}, "in_PBE0-D3(BJ)": {"bonds_to_the_centre": [{"ligand": "NtBu", "count": 2, "distances_Å": {"Mo–N": 1.737}, "bond_order": 1.81, "relaxed_force_constant_N_per_m": 656, "ligand's_intrinsic_charge_e": -0.4}, {"ligand": "NEt2", "count": 2, "distances_Å": {"Mo–N": 1.969}, "bond_order": 0.86, "relaxed_force_constant_N_per_m": 309, "ligand's_intrinsic_charge_e": -0.3}], "angles_degrees": {"N–Mo–N": [106, 109, 110, 112, 113]}, "centre's_charge_e": {"intrinsic": 1.39, "Bader": 2.3}, "dipole_moment_D": 0.45, "highest_filled_level_eV": -5.49, "orbital_gap_eV": 4.92, "zero_point_energy_kJ_per_mol": 1393.6, "entropy_at_298_K_J_per_mol_K": 772, "strongest_harmonic_infrared_bands_[cm⁻¹,km/mol]": [[1276, 384], [1326, 196], [2988, 182], [3046, 212], [3130, 303]], "atoms_Å": "Mo 0.000 0.000 0.000; C 2.662 -1.817 2.001; C 1.331 -2.394 1.520; C 1.573 -3.455 0.449; C 0.569 -3.006 2.696; N 0.540 -1.327 0.981; H 3.286 -2.601 2.436; H 2.489 -1.047 2.754; H 3.200 -1.364 1.167; H 2.108 -3.023 -0.397; H 0.623 -3.852 0.087; H 2.164 -4.281 0.850; H -0.393 -3.398 2.363; H 1.140 -3.823 3.142; H 0.386 -2.251 3.463; C 1.149 -1.458 -3.287; C 1.690 -0.191 -2.627; C 3.128 -0.410 -2.160; C 1.634 0.977 -3.612; N 0.860 0.129 -1.504; H 1.748 -1.721 -4.162; H 0.116 -1.307 -3.603; H 1.173 -2.291 -2.584; H 3.776 -0.653 -3.005; H 3.511 0.490 -1.677; H 3.172 -1.229 -1.441; H 1.995 1.891 -3.138; H 0.609 1.143 -3.944; H 2.256 0.773 -4.487; C -2.230 1.758 -1.669; C -2.598 0.299 -1.476; N -1.909 -0.325 -0.361; C -2.624 -1.456 0.200; C -2.608 -2.695 -0.683; H -2.418 2.328 -0.757; H -1.175 1.867 -1.928; H -2.818 2.191 -2.480; H -3.678 0.230 -1.286; H -2.414 -0.246 -2.413; H -3.665 -1.154 0.387; H -2.188 -1.697 1.170; H -3.072 -2.502 -1.652; H -1.578 -3.015 -0.857; H -3.150 -3.516 -0.209; C 2.567 2.727 0.754; C 1.091 2.778 0.389; N 0.308 1.695 0.955; C 0.107 1.818 2.388; C -1.125 1.090 2.888; H 3.006 1.789 0.408; H 3.109 3.555 0.291; H 2.716 2.793 1.833; H 0.985 2.753 -0.695; H 0.664 3.733 0.729; H 0.006 2.887 2.623; H 0.987 1.462 2.944; H -1.034 0.012 2.738; H -1.259 1.266 3.957; H -2.017 1.432 2.362"}}, {"species": "Mo(NtBu)2(NEt2)", "name": "bis(tert-butylimido)(diethylamido)molybdenum", "formula": "C12H28MoN3", "spin": "doublet", "⟨S²⟩_in_ωB97M-V": 0.76, "starts_relaxed": {"by the learned potential": 48, "by DFT, until clearly higher": 2}, "in_PBE0-D3(BJ)": {"bonds_to_the_centre": [{"ligand": "NtBu", "count": 2, "distances_Å": {"Mo–N": 1.74}, "bond_order": 1.85, "relaxed_force_constant_N_per_m": 645, "ligand's_intrinsic_charge_e": -0.42}, {"ligand": "NEt2", "count": 1, "distances_Å": {"Mo–N": 1.966}, "bond_order": 0.92, "relaxed_force_constant_N_per_m": 316, "ligand's_intrinsic_charge_e": -0.28}], "angles_degrees": {"N–Mo–N": [115, 116, 120]}, "centre's_charge_e": {"intrinsic": 1.12, "Bader": 1.88}, "centre's_intrinsic_spin_population": 1.11, "dipole_moment_D": 1.11, "highest_filled_level_eV": -5.42, "orbital_gap_eV": 3.62, "zero_point_energy_kJ_per_mol": 1027.8, "entropy_at_298_K_J_per_mol_K": 655, "strongest_harmonic_infrared_bands_[cm⁻¹,km/mol]": [[1267, 385], [1319, 180], [3047, 153], [3127, 126], [3133, 226]], "atoms_Å": "Mo 0.000 0.000 0.000; C 2.676 1.492 -2.146; C 2.788 0.150 -1.425; C 4.040 0.131 -0.549; C 2.840 -0.990 -2.441; N 1.639 -0.024 -0.585; H 2.610 2.307 -1.423; H 1.780 1.514 -2.767; H 3.548 1.661 -2.781; H 4.941 0.256 -1.155; H 4.112 -0.817 -0.013; H 4.001 0.937 0.185; H 3.716 -0.890 -3.086; H 2.893 -1.951 -1.928; H 1.943 -0.984 -3.061; C -3.332 0.308 -2.345; C -1.859 0.707 -2.422; C -1.187 0.002 -3.597; C -1.733 2.222 -2.578; N -1.222 0.324 -1.194; H -3.425 -0.770 -2.206; H -3.819 0.805 -1.504; H -3.854 0.587 -3.264; H -1.673 0.267 -4.539; H -1.240 -1.081 -3.469; H -0.135 0.286 -3.656; H -0.682 2.512 -2.609; H -2.216 2.553 -3.500; H -2.204 2.732 -1.736; C 1.622 2.193 2.613; C 0.992 0.809 2.640; N -0.216 0.688 1.829; C -1.360 1.324 2.454; C -2.664 1.131 1.715; H 1.901 2.453 1.591; H 0.944 2.960 2.990; H 2.522 2.212 3.232; H 1.725 0.082 2.287; H 0.745 0.529 3.673; H -1.454 0.914 3.469; H -1.175 2.399 2.577; H -2.889 0.071 1.579; H -3.480 1.584 2.282; H -2.631 1.590 0.727"}}, {"species": "NEt2", "name": "diethylaminyl radical", "formula": "C4H10N", "smiles": "CC[N]CC", "spin": "doublet", "⟨S²⟩_in_ωB97M-V": 0.754}], "run_times": ["search over shapes, conformers and spins, with the learned potential OrbMol-v2, 3 runs (15 to 59 atoms): 29 to 2,342 s each on 4 vCPUs (AMD EPYC).", "PBE0-D3(BJ) relaxations and vibrations, in the DFT code (59 atoms): 1,227 s on 32 vCPUs (AMD EPYC).", "single points in four functionals, with PBE0's charges and bond orders, in the DFT code (59 atoms): 459 s on 32 vCPUs (AMD EPYC).", "PBE0-D3(BJ) relaxations and vibrations, in the DFT code (44 atoms): 5,811 s on 16 vCPUs (AMD EPYC).", "single points in four functionals, with PBE0's charges and bond orders, in the DFT code (44 atoms): 504 s on 16 vCPUs (AMD EPYC).", "PBE0-D3(BJ) relaxations and vibrations, in the DFT code (15 atoms): 48 s on 4 vCPUs (AMD EPYC).", "single points in four functionals, with PBE0's charges and bond orders, in the DFT code (15 atoms): 64 s on 4 vCPUs (AMD EPYC).", "PBE0 single points without and with spin–orbit coupling, in the DFT code, 2 runs (44 to 59 atoms): 61 to 417 s each on 16 vCPUs (AMD EPYC).", "PBE0 single points without and with spin–orbit coupling, in the DFT code (15 atoms): 57 s on 4 vCPUs (AMD EPYC).", "PBE0-D3(BJ) single points of the two unrelaxed fragments, in the DFT code (44 atoms): 41 s on 16 vCPUs (AMD EPYC)."]}